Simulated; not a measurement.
{"formula": "Mg6Au5Ge", "space_group": "Cmmm", "property": "Mössbauer parameters", "of": {"nucleus": "197Au"}, "method": {"name": "r²SCAN", "program": "dft", "known_error": "Those of linear gold(I) were 11 to 38% too small, and those of square-planar gold(III) up to 1.9 mm/s off, most of all where the measured one is near zero."}, "notes": ["Spin–orbit coupling is left out, which can move the gradients at and beside Au. In our tests it moved some heavy elements' by next to nothing, and Bi's in Bi₂Se₃ by over half.", "The line was fitted to shifts from −1.47 to +2.45 mm/s, so one outside that range may be further off."], "caution": "Some of these results are doubtful; see the notes after them.", "values": {"sites": {"Au1": {"isomer_shift_mm_per_s": null, "quadrupole_splitting_mm_per_s": 0.27, "Vzz_1e21_V_per_m2": 2.53, "asymmetry": 0.22, "Vzz_axis": "along c"}, "Au2": {"isomer_shift_mm_per_s": null, "quadrupole_splitting_mm_per_s": -0.21, "Vzz_1e21_V_per_m2": -2.01, "asymmetry": 0.16, "Vzz_axis": "along c"}, "Au3": {"isomer_shift_mm_per_s": null, "quadrupole_splitting_mm_per_s": -0.39, "Vzz_1e21_V_per_m2": -3.65, "asymmetry": 0.07, "Vzz_axis": "along c"}}}, "structure": {"cell": {"a": 4.651, "b": 13.984, "c": 6.53}, "sites": [["Mg", "4k", 0, 0, 0.247], ["Mg", "8n", 0, 0.3314, 0.248], ["Au", "2b", 0.5, 0, 0], ["Au", "4i", 0, 0.1654, 0], ["Au", "4j", 0, 0.1671, 0.5], ["Ge", "2c", 0.5, 0, 0.5]], "relaxed_in": "r²SCAN", "starting_structure": "a calculated one from the Alexandria database"}, "ground_state": {"method": "r²SCAN", "program": "dft", "energy_above_hull_meV_per_atom": 43, "magnetic_order": "none"}, "notes_on_the_results": {"notes": ["The parameters are for atoms at rest. Velocities are for the γ ray of 77.3 keV. The splitting has the sign of eQVzz, for the ground level's tabulated quadrupole moment Q of +547 mb (Stone, IAEA, INDC(NDS)-0833, 2021). A site's number counts its element's sites in the structure's order.", "At Au1 the isomer shift comes out as +4.44 mm/s.", "At Au1, a coarser mesh of k-points changes the quadrupole splitting by 0.03 mm/s.", "At Au2 the isomer shift comes out as +4.29 mm/s.", "At Au2, a coarser mesh of k-points changes the quadrupole splitting by 0.02 mm/s.", "At Au3 the isomer shift comes out as +4.42 mm/s.", "At Au3, a coarser mesh of k-points changes the quadrupole splitting by 0.05 mm/s.", "By Löwdin's projections in the DFT code, Au1's d orbitals hold 9.82 electrons, and dxy + dx²−y² − (dxz + dyz)/2 − dz² is +0.01, with z along the axis of Vzz; Au2's d orbitals hold 9.83 electrons, and dxy + dx²−y² − (dxz + dyz)/2 − dz² is 0.00, with z along the axis of Vzz; Au3's d orbitals hold 9.82 electrons, and dxy + dx²−y² − (dxz + dyz)/2 − dz² is −0.01, with z along the axis of Vzz. These counts move charge from anions to cations, so they compare only between sites with like neighbours, and to about 0.03 electron. A positive imbalance makes Vzz more positive, but uneven p orbitals, which aren't counted, often outweigh it.", "The isomer shift is against a source in Pt, from the density at the nucleus by a straight line that is fitted to the measured shifts of 12 sites. It misses those by nearly a fifth of their range, so the shift isn't given as a value."]}, "run_times": {"this_property": ["r²SCAN single point with electric field gradients (12 atoms, 900 k-points): 79 s on 4 vCPUs (Intel Xeon).", "r²SCAN single point with electric field gradients on a coarser k-mesh as a check (12 atoms, 432 k-points): 67 s on 4 vCPUs (Intel Xeon).", "r²SCAN single point (12 atoms, 432 k-points): 14 s on 16 vCPUs (AMD EPYC).", "Together these used 13 vCPU-minutes."]}}